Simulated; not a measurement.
{"formula": "Ba3SrMg4F16", "space_group": "Cm", "property": "Seebeck coefficient against doping and temperature", "of": {"carriers": "holes"}, "method": {"name": "Boltzmann equation at a constant relaxation time, on r²SCAN's bands with spin–orbit coupling", "program": "The DFT code and BoltzTraP2 26.3.1", "known_error": "In our only tests with gaps over 1 eV in r²SCAN, on three oxides and TiCoSb, whose gaps reach 2.2 eV, it fell short of all 14 measured coefficients, typically by a third. Our checks add no k-points between the lines that a note describes, so a value can occasionally be off by several times what they show, above all where many bands cross near an edge, as in a supercell."}, "notes": ["Each mass is that of one parabolic band with as many holes and the same conductivity or Seebeck coefficient.", "While one sign of carrier conducts, the coefficient depends on how the relaxation time changes with energy, and not on its length. The second set of values has scattering in proportion to the density of states, which in doped crystals missed measurements by more, nearly always falling short, and sometimes had the wrong sign.", "Doping only moves the Fermi level in the static crystal's bands, which is crude at 10²¹ per cm³. Phonon drag and polarons are left out, and whether the crystal can be so doped or so heated isn't calculated.", "The remaining notes are on the crystal's structure and ground state.", "The gap of a halide in r²SCAN is typically 25 to 35% too narrow, by our tests."], "caution": "Some of these results are doubtful; see the notes after them.", "structure": {"cell": {"a": 18.437, "b": 4.078, "c": 11.54, "beta": 128.23}, "sites": [["Ba", "2a", 0, 0, 0], ["Ba", "2a", 0.0045, 0, 0.5017], ["Ba", "2a", 0.2978, 0, 0.0508], ["Sr", "2a", 0.3107, 0, 0.5657], ["Mg", "2a", 0.5651, 0, 0.7959], ["Mg", "2a", 0.5645, 0, 0.2948], ["Mg", "2a", 0.7357, 0, 0.2246], ["Mg", "2a", 0.7368, 0, 0.7118], ["F", "2a", 0.0662, 0, 0.2939], ["F", "2a", 0.0724, 0, 0.7984], ["F", "2a", 0.2303, 0, 0.212], ["F", "2a", 0.2334, 0, 0.6995], ["F", "2a", 0.4524, 0, 0.5863], ["F", "2a", 0.4513, 0, 0.0855], ["F", "2a", 0.4791, 0, 0.8396], ["F", "2a", 0.482, 0, 0.3459], ["F", "2a", 0.6193, 0, 0.1908], ["F", "2a", 0.6258, 0, 0.6991], ["F", "2a", 0.6745, 0, 0.0031], ["F", "2a", 0.676, 0, 0.4977], ["F", "2a", 0.8095, 0, 0.4383], ["F", "2a", 0.8153, 0, 0.9257], ["F", "2a", 0.846, 0, 0.2355], ["F", "2a", 0.8474, 0, 0.7217]], "relaxed_in": "r²SCAN", "starting_structure": "a calculated one from the Materials Project"}, "values": {"net_doping_per_cm3": [1e+18, 1e+19, 1e+20, 1e+21], "seebeck_coefficient_microvolt_per_K": {"300 K": [717, 518, 319, 112], "600 K": [783, 585, 387, 192], "900 K": [843, 645, 447, 252]}, "seebeck_coefficient_with_scattering_by_density_of_states_microvolt_per_K": {"300 K": [723, 525, 324, 101], "600 K": [752, 554, 355, 150], "900 K": [793, 594, 396, 195]}, "seebeck_coefficient_by_axis_microvolt_per_K": {"best conducting": {"300 K": [714, 516, 316, 108], "600 K": [775, 577, 378, 182], "900 K": [831, 633, 435, 240]}, "second": {"300 K": [724, 526, 327, 124], "600 K": [800, 602, 404, 211], "900 K": [865, 667, 469, 275]}, "third": {"300 K": [924, 726, 532, 351], "600 K": [942, 744, 544, 337], "900 K": [956, 758, 559, 358]}}, "conductivity_over_relaxation_time_1e18_per_ohm_m_s": {"300 K": [0.003, 0.03, 0.29, 2.6], "600 K": [0.0017, 0.017, 0.17, 1.5], "900 K": [0.0011, 0.011, 0.11, 0.98]}, "conductivity_over_relaxation_time_by_axis_1e18_per_ohm_m_s": {"best conducting": {"300 K": [0.0078, 0.078, 0.78, 6.7], "600 K": [0.0044, 0.044, 0.44, 3.8], "900 K": [0.0026, 0.026, 0.26, 2.3]}, "second": {"300 K": [0.00097, 0.0097, 0.096, 0.88], "600 K": [0.00063, 0.0063, 0.062, 0.56], "900 K": [0.00043, 0.0043, 0.042, 0.4]}, "third": {"300 K": [5.6e-05, 0.00057, 0.0058, 0.087], "600 K": [0.00016, 0.0016, 0.017, 0.18], "900 K": [0.00019, 0.0019, 0.019, 0.19]}}, "fermi_level_below_the_valence_band_top_eV": {"300 K": [-0.18, -0.12, -0.05, 0.02], "600 K": [-0.39, -0.28, -0.16, -0.03], "900 K": [-0.64, -0.47, -0.29, -0.1]}, "conductivity_mass_in_electron_masses": {"300 K": [9.5, 9.5, 9.6, 11], "600 K": [16, 16, 16, 19], "900 K": [26, 26, 27, 29]}, "seebeck_mass_in_electron_masses": {"300 K": [5.6, 5.6, 5.5, 4.1], "600 K": [4.7, 4.7, 4.7, 4.5], "900 K": [5.0, 5.0, 5.0, 5.0]}, "highest_power_factor_over_relaxation_time_1e10_W_per_m_K2_s": {"300 K": 4.3, "600 K": 5.6, "900 K": 6.2}, "doping_at_that_power_factor_per_cm3": {"300 K": 4e+20, "600 K": 1e+21, "900 K": 1e+21}, "seebeck_coefficient_at_that_power_factor_microvolt_per_K": {"300 K": 189, "600 K": 192, "900 K": 252}, "gap_of_these_bands_eV": 7.79}, "ground_state": {"method": "r²SCAN", "program": "dft", "energy_above_hull_meV_per_atom": 14, "magnetic_order": "none"}, "notes_on_the_results": {"notes": ["The holes are so heavy that they may hop rather than move in bands, which the calculation assumes.", "The bands have a gap of 7.79 eV, against a gap of 7.80 eV without spin–orbit coupling.", "Within 0.3 eV of their top, the valence bands have maxima at the zone-boundary point k = (0.5, 0.5, 0) (one valley), at the zone-boundary point k = (0.5, 0.5, 0) (one valley, 0.09 eV lower), at Γ (one valley, 0.11 eV lower), at Γ (one valley, 0.13 eV lower) and further off at other points. Here k is in the reciprocal axes of the conventional cell. Valleys with a barrier of under 15 meV between them count as one. Where two bands cross, the interpolation can make the crossing look like a valley.", "The sums count the calculated bands' states within 1.2 eV of the band edges, with BoltzTraP2's limit on the Fermi function's argument (fd._FD_XMAX) set to 60. For the second set, our script finds the mean squared velocity at each energy in bins of 0.005 meV, on up to eight randomly shifted k-meshes.", "BoltzTraP2 interpolated the bands from 374 k-points that symmetry leaves distinct, and misses further points near the edges by about 1 meV. The crystal's lattice planes lie up to 9.1 Å apart, so each k-point near a band edge was put on a line of 12 across the zone, at right angles to those planes. As a check, the sums were repeated with lines of half as many, and with a Fourier series that is smoother from one line to the next, each time with other random shifts. That changes the given tables of Seebeck coefficients and conductivities by 3% or less, with a coefficient's size taken as at least 86 μV/K and at most 500.", "The values without an axis are for grains of all orientations side by side. In so low a symmetry the axes are the conductivity's principal ones, which are found anew at each doping and temperature. It can conduct under 5% as well along the third as it does at best, so the coefficient there is of little use.", "The highest power factor is sought among the dopings of 10¹⁷ to 10²¹ per cm³ that give the coefficient the carriers' own sign, and leave the Fermi level within 0.5 eV of the gap. At 600 and 900 K it is still rising at one of those limits."]}, "run_times": {"this_property": ["r²SCAN+SOC single point with band energies, 3 runs (24 atoms, 24 k-points): from 28 s (bands at 26 k-points) to 2.7 min (bands at 88 k-points) on 16 vCPUs, summing to 4.8 min.", "r²SCAN+SOC single point with band energies, 2 runs (24 atoms, 24 k-points): 5.6 min (bands at 134 k-points) and 8.5 min (bands at 133 k-points) on 16 vCPUs (Intel Xeon).", "BoltzTraP2, band interpolation and Boltzmann transport, 3 runs (24 atoms, 58 bands): from 65 s to 1.8 min (both of those: 374 irreducible k-points) on 4 vCPUs (AMD EPYC), summing to 4.3 min.", "BoltzTraP2, band interpolation and search for valleys (24 atoms, 58 bands, 113 irreducible k-points): 5 s on 4 vCPUs (AMD EPYC).", "Together these used 5.3 vCPU-hours."]}}